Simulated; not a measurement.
{"material": "amorphous Ti₀.₇Ga₀.₃O₁.₈₅ on Si", "family": "amorphous insulators on silicon, germanium and other cubic channels", "design": {"channel": "Si", "host": "Ti", "guest": "Ga", "share": 0.3, "nitrogen": 0}, "what": "one periodic stack of amorphous Ti₀.₇Ga₀.₃O₁.₈₅ and Si(001), with two interfaces", "formula": "Ga12Ti28O90Si88", "method": "A stack is periodic, with two abrupt interfaces on Si(001), and has no native oxide, interlayer, hydrogen or fixed charge. The insulator has just enough extra anions to take the electrons of the faces' cut bonds. The insulator was melted and quenched between the faces by the learned potential PET-MAD, with every mass set to 25 u, under restraints that keep the channel whole, its back bonds free of anions, the anions apart and the film unpolarised. Then r²SCAN relaxed it for up to about eight steps at one k-point, with the channel's inner planes held, and lined up the two sides by the potentials at their atoms. The insulator's edges are medians over 6 cells of the glass alone, which PET-MAD quenched and r²SCAN relaxed. They are from PBE0 with 1/ε∞ of exact exchange, in one snapshot of PET-MAD's zero-point and 300 K vibrations. The channel's edges are HSE06's at r²SCAN's lattice, with the valence edge raised as spin–orbit coupling raises r²SCAN's. The code is our DFT code, but for the channel's lattice and spin–orbit shift and the glass's ε∞, which are VASP's.", "check_against_measurements": {"summary": "This method failed its check, against internal photoemission from one group on 12 channels and photoemission from seven groups on silicon. Between channels, a change in the insulator's conduction edge over the channel's valence edge was 0.68 eV off (root mean square), where 0.5 was allowed and predicting no change gives 0.70. A change of insulator was 0.69 eV off for electrons, against 0.64, and 0.87 for holes, against 0.92. Without silica, both were about twice as far off as predicting no change. Against internal photoemission, the conduction edges of insulators other than silica lay 0.5 eV too low on silicon, on average, and 0.5 eV too high on germanium. Barriers for holes were 0.7 eV too high on average, and Al₂O₃'s and HfO₂'s on silicon 0.9 to 2.3 eV too high. Nine of the alloy channels weren't compared, SiGe among them. The channel's gap, which the barrier for electrons subtracts, is unchecked, as are the density, the permittivity and the bonds.", "properties": {}}, "caveats": ["The potential feels no long-range field, and it sets where the ions near the interface end up, and so the interface's dipole. Melting eight pairs again in r²SCAN moved their mean barriers by up to 0.7 eV, and the standard errors leave that out.", "A stack has a gap if r²SCAN gives it over 0.3 eV at its one k-point. The others are averaged in, and the mean is unsound if they are the majority.", "By our own rule, a cell is partly crystallised if its cations' strongest Bragg peak is over half a perfect crystal's. Glassy ones have 0.15 to 0.4 of it, and some lie between.", "The hybrid's gaps of these glasses can miss those of real films by about 2 eV either way. Silica's is 9.9 eV against a measured 8.9 (Afanas'ev and Stesmans, 2000)."], "against_photoemission": "This very pair wasn't compared. In the check's TiO₂ on Si, the barrier for holes is 1.13 eV above one group's measured value. This design may miss by another amount.", "this_stack": {"electron_barrier_ev": 0.012, "hole_barrier_ev": 3.891, "r2scan_gap_at_one_k_point_ev": 0.086}, "mean_of_all_stacks": {"electron_barrier_ev": 0.224, "hole_barrier_ev": 3.679, "percent_with_a_gap": 50.0}, "partly_crystallised": false, "strongest_bragg_peak_of_the_cations": 0.204, "mean_atom_of_the_channel_faces": {"bonds_to_insulator_anions": 2.0, "bonds_to_insulator_cations": 0.0, "bonds_along_the_face": 0.0, "share_with_under_four_bonds": 0.0}, "largest_force_left_ev_angstrom": 0.098, "quench_ps": 15.0, "structure_from_learned_potential": {"lattice_angstrom": [[10.88, 0.0, 0.0], [0.0, 10.88, 0.0], [0.0, 0.0, 31.583]], "sites_fractional": [["Si", 0.0125, 0.0208, 0.4293], ["Si", 0.2199, 0.2281, 0.4307], ["Si", 0.0204, 0.5205, 0.4334], ["Si", 0.2356, 0.721, 0.4339], ["Si", 0.5179, 0.0319, 0.426], ["Si", 0.7368, 0.2248, 0.4239], ["Si", 0.5235, 0.511, 0.4335], ["Si", 0.7229, 0.729, 0.4277], ["Si", 0.1202, 0.3761, 0.3886], ["Si", 0.3697, 0.1328, 0.3864], ["Si", 0.128, 0.8712, 0.3916], ["Si", 0.3747, 0.6147, 0.3899], ["Si", 0.6261, 0.3746, 0.3872], ["Si", 0.877, 0.1189, 0.3826], ["Si", 0.6183, 0.8756, 0.3867], ["Si", 0.8763, 0.6247, 0.3893], ["Si", 0.9998, 0.2524, 0.3436], ["Si", 0.2489, 0.9972, 0.3457], ["Si", 0.0008, 0.7516, 0.3461], ["Si", 0.2492, 0.4964, 0.3452], ["Si", 0.4984, 0.2536, 0.344], ["Si", 0.7471, 0.9944, 0.343], ["Si", 0.494, 0.7463, 0.3453], ["Si", 0.7525, 0.5001, 0.345], ["Si", 0.125, 0.125, 0.3014], ["Si", 0.375, 0.375, 0.3014], ["Si", 0.125, 0.625, 0.3014], ["Si", 0.375, 0.875, 0.3014], ["Si", 0.625, 0.125, 0.3014], ["Si", 0.875, 0.375, 0.3014], ["Si", 0.625, 0.625, 0.3014], ["Si", 0.875, 0.875, 0.3014], ["Si", 0.0, 0.0, 0.2584], ["Si", 0.25, 0.25, 0.2584], ["Si", 0.0, 0.5, 0.2584], ["Si", 0.25, 0.75, 0.2584], ["Si", 0.5, 0.0, 0.2584], ["Si", 0.75, 0.25, 0.2584], ["Si", 0.5, 0.5, 0.2584], ["Si", 0.75, 0.75, 0.2584], ["Si", 0.125, 0.375, 0.2153], ["Si", 0.375, 0.125, 0.2153], ["Si", 0.125, 0.875, 0.2153], ["Si", 0.375, 0.625, 0.2153], ["Si", 0.625, 0.375, 0.2153], ["Si", 0.875, 0.125, 0.2153], ["Si", 0.625, 0.875, 0.2153], ["Si", 0.875, 0.625, 0.2153], ["Si", 0.0, 0.25, 0.1722], ["Si", 0.25, 0.0, 0.1722], ["Si", 0.0, 0.75, 0.1722], ["Si", 0.25, 0.5, 0.1722], ["Si", 0.5, 0.25, 0.1722], ["Si", 0.75, 0.0, 0.1722], ["Si", 0.5, 0.75, 0.1722], ["Si", 0.75, 0.5, 0.1722], ["Si", 0.125, 0.125, 0.1292], ["Si", 0.375, 0.375, 0.1292], ["Si", 0.125, 0.625, 0.1292], ["Si", 0.375, 0.875, 0.1292], ["Si", 0.625, 0.125, 0.1292], ["Si", 0.875, 0.375, 0.1292], ["Si", 0.625, 0.625, 0.1292], ["Si", 0.875, 0.875, 0.1292], ["Si", 0.9961, 0.0056, 0.0856], ["Si", 0.2465, 0.2532, 0.0864], ["Si", 0.996, 0.5047, 0.0846], ["Si", 0.2464, 0.7512, 0.0859], ["Si", 0.4988, 0.004, 0.0868], ["Si", 0.7469, 0.2524, 0.0837], ["Si", 0.5009, 0.5, 0.0839], ["Si", 0.7513, 0.7468, 0.0861], ["Si", 0.1195, 0.3776, 0.0429], ["Si", 0.3744, 0.1286, 0.0441], ["Si", 0.1209, 0.8768, 0.0435], ["Si", 0.3677, 0.6258, 0.0426], ["Si", 0.6257, 0.3759, 0.0376], ["Si", 0.8758, 0.1335, 0.04], ["Si", 0.6307, 0.8823, 0.0469], ["Si", 0.8683, 0.623, 0.0388], ["Si", 0.0135, 0.247, 0.9946], ["Si", 0.2198, 0.032, 0.004], ["Si", 0.978, 0.7732, 1.0], ["Si", 0.2646, 0.4761, 0.9996], ["Si", 0.474, 0.2677, 0.9978], ["Si", 0.7733, 0.9815, 0.0008], ["Si", 0.4995, 0.7604, 0.0075], ["Si", 0.7649, 0.4821, 0.9903], ["O", 0.7287, 0.0358, 0.6145], ["O", 0.9749, 0.7422, 0.7883], ["O", 0.0342, 0.4272, 0.8832], ["Ti", 0.7503, 0.569, 0.7117], ["Ti", 0.823, 0.0387, 0.8188], ["Ga", 0.6476, 0.9806, 0.912], ["Ti", 0.3517, 0.9028, 0.9273], ["O", 0.3064, 0.7595, 0.4774], ["O", 0.9396, 0.8167, 0.6375], ["O", 0.1978, 0.4575, 0.5498], ["Ti", 0.3427, 0.6414, 0.8618], ["Ga", 0.4087, 0.1685, 0.9062], ["O", 0.618, 0.378, 0.8112], ["Ga", 0.2226, 0.4206, 0.7559], ["O", 0.495, 0.4615, 0.4809], ["O", 0.3432, 0.519, 0.7217], ["O", 0.7047, 0.6459, 0.7713], ["Ti", 0.3133, 0.6712, 0.6929], ["Ga", 0.6941, 0.128, 0.565], ["O", 0.8693, 0.8675, 0.5533], ["O", 0.5626, 0.2396, 0.6325], ["O", 0.908, 0.4618, 0.5734], ["O", 0.8768, 0.9653, 0.7677], ["O", 0.7747, 0.3182, 0.884], ["O", 0.8498, 0.7238, 0.7158], ["Ti", 0.7817, 0.8042, 0.7667], ["O", 0.2691, 0.7712, 0.9073], ["O", 0.4411, 0.5609, 0.8211], ["O", 0.649, 0.8741, 0.7434], ["O", 0.5027, 0.2078, 0.9524], ["O", 0.4229, 0.904, 0.5503], ["O", 0.1597, 0.3326, 0.713], ["Ti", 0.654, 0.1303, 0.6606], ["O", 0.8122, 0.2725, 0.4647], ["Ga", 0.0345, 0.8923, 0.7691], ["Ga", 0.5031, 0.0238, 0.5226], ["O", 0.116, 0.1355, 0.0013], ["O", 0.4358, 0.4341, 0.5672], ["O", 0.7296, 0.4668, 0.5097], ["O", 0.2965, 0.219, 0.5704], ["O", 0.427, 0.8481, 0.9738], ["O", 0.8197, 0.2788, 0.6293], ["Ti", 0.1981, 0.2978, 0.5308], ["Ti", 0.7892, 0.441, 0.6164], ["O", 0.0433, 0.7206, 0.9575], ["Ga", 0.9092, 0.3617, 0.9167], ["O", 0.4659, 0.635, 0.9035], ["O", 0.1701, 0.5225, 0.6288], ["O", 0.3911, 0.6119, 0.6452], ["Ti", 0.7169, 0.5273, 0.8141], ["Ti", 0.3907, 0.758, 0.5282], ["Ga", 0.1863, 0.3661, 0.6597], ["O", 0.3751, 0.3786, 0.9896], ["O", 0.1178, 0.1218, 0.4418], ["O", 0.7379, 0.1816, 0.7975], ["O", 0.6901, 0.617, 0.8619], ["O", 0.7201, 0.5242, 0.9424], ["O", 0.6785, 0.0079, 0.522], ["O", 0.427, 0.0009, 0.7729], ["O", 0.7659, 0.425, 0.7426], ["Ti", 0.3195, 0.5434, 0.5975], ["Ti", 0.8606, 0.368, 0.5085], ["O", 0.1585, 0.9505, 0.8012], ["O", 0.2812, 0.0277, 0.8641], ["Ti", 0.4191, 0.3982, 0.8324], ["O", 0.7138, 0.0411, 0.959], ["O", 0.3951, 0.8058, 0.7117], ["O", 0.8711, 0.3842, 0.9749], ["Ti", 0.6175, 0.6494, 0.9233], ["O", 0.0536, 0.9014, 0.7123], ["Ti", 0.4655, 0.439, 0.6899], ["O", 0.8319, 0.5344, 0.6627], ["Ti", 0.9992, 0.7694, 0.6865], ["Ti", 0.6681, 0.2413, 0.8524], ["Ga", 0.7953, 0.7534, 0.8682], ["O", 0.7663, 0.7846, 0.473], ["O", 0.5305, 0.169, 0.5539], ["O", 0.0546, 0.9055, 0.8931], ["O", 0.1253, 0.6233, 0.4452], ["O", 0.4508, 0.9964, 0.4698], ["O", 0.9716, 0.4615, 0.4774], ["Ti", 0.025, 0.6025, 0.8197], ["Ti", 0.3272, 0.9404, 0.8153], ["O", 0.5381, 0.0283, 0.6828], ["O", 0.4973, 0.2537, 0.8638], ["O", 0.876, 0.5114, 0.8167], ["O", 0.6896, 0.8124, 0.91], ["O", 0.8145, 0.2316, 0.5493], ["O", 0.724, 0.1852, 0.7097], ["Ti", 0.4991, 0.9289, 0.7272], ["O", 0.9453, 0.6886, 0.8742], ["O", 0.8744, 0.8763, 0.9865], ["O", 0.6201, 0.6255, 0.4383], ["O", 0.0792, 0.3102, 0.6188], ["O", 0.3585, 0.3642, 0.6437], ["O", 0.1172, 0.5217, 0.7826], ["O", 0.5258, 0.3271, 0.725], ["O", 0.3037, 0.4601, 0.8722], ["Ti", 0.1805, 0.3856, 0.9087], ["O", 0.5966, 0.5433, 0.69], ["O", 0.937, 0.9824, 0.4716], ["O", 0.9666, 0.0872, 0.839], ["O", 0.7695, 0.8627, 0.8252], ["O", 0.297, 0.6782, 0.5674], ["O", 0.7057, 0.0724, 0.866], ["O", 0.5336, 0.6658, 0.5305], ["Ga", 0.1116, 0.0208, 0.8575], ["O", 0.1528, 0.6881, 0.689], ["Ti", 0.5786, 0.507, 0.5324], ["Ti", 0.4368, 0.2801, 0.5925], ["Ga", 0.0676, 0.4621, 0.5871], ["O", 0.326, 0.34, 0.7921], ["O", 0.3707, 0.7918, 0.8289], ["Ti", 0.815, 0.9138, 0.5042], ["O", 0.2581, 0.2404, 0.9048], ["O", 0.2004, 0.4947, 0.9533], ["O", 0.0312, 0.2634, 0.9424], ["O", 0.6308, 0.1259, 0.4383], ["O", 0.2595, 0.282, 0.477], ["O", 0.1624, 0.6523, 0.8546], ["O", 0.9783, 0.0712, 0.6014], ["O", 0.592, 0.6764, 0.9796], ["Ga", 0.8783, 0.9375, 0.6055], ["Ti", 0.6774, 0.2882, 0.7516], ["O", 0.036, 0.2694, 0.5363], ["Ti", 0.0886, 0.7494, 0.9025], ["Ti", 0.9484, 0.2241, 0.592], ["O", 0.2522, 0.0071, 0.9538], ["O", 0.4802, 0.0017, 0.903], ["O", 0.6539, 0.4754, 0.5882]]}, "structure_after_r2scan": {"lattice_angstrom": [[10.88, 0.0, 0.0], [0.0, 10.88, 0.0], [0.0, 0.0, 31.583]], "sites_fractional": [["Si", 0.017, 0.0205, 0.4293], ["Si", 0.2233, 0.2265, 0.4301], ["Si", 0.0256, 0.5207, 0.4335], ["Si", 0.2403, 0.7189, 0.4349], ["Si", 0.5211, 0.0312, 0.4263], ["Si", 0.7393, 0.2228, 0.4247], ["Si", 0.5282, 0.5103, 0.4341], ["Si", 0.7263, 0.7273, 0.4285], ["Si", 0.1233, 0.3758, 0.3889], ["Si", 0.3729, 0.1312, 0.3865], ["Si", 0.132, 0.8698, 0.3926], ["Si", 0.3778, 0.6136, 0.3906], ["Si", 0.6297, 0.374, 0.388], ["Si", 0.8794, 0.1181, 0.3832], ["Si", 0.6218, 0.8747, 0.3876], ["Si", 0.8793, 0.6241, 0.3899], ["Si", 0.0007, 0.2528, 0.3438], ["Si", 0.2496, 0.9973, 0.3457], ["Si", 0.0026, 0.7521, 0.3464], ["Si", 0.2508, 0.4973, 0.3452], ["Si", 0.5003, 0.2543, 0.3442], ["Si", 0.7482, 0.995, 0.3433], ["Si", 0.4959, 0.7467, 0.3456], ["Si", 0.7538, 0.5008, 0.3451], ["Si", 0.125, 0.125, 0.3014], ["Si", 0.375, 0.375, 0.3014], ["Si", 0.125, 0.625, 0.3014], ["Si", 0.375, 0.875, 0.3014], ["Si", 0.625, 0.125, 0.3014], ["Si", 0.875, 0.375, 0.3014], ["Si", 0.625, 0.625, 0.3014], ["Si", 0.875, 0.875, 0.3014], ["Si", 0.0, 0.0, 0.2584], ["Si", 0.25, 0.25, 0.2584], ["Si", 0.0, 0.5, 0.2584], ["Si", 0.25, 0.75, 0.2584], ["Si", 0.5, 0.0, 0.2584], ["Si", 0.75, 0.25, 0.2584], ["Si", 0.5, 0.5, 0.2584], ["Si", 0.75, 0.75, 0.2584], ["Si", 0.125, 0.375, 0.2153], ["Si", 0.375, 0.125, 0.2153], ["Si", 0.125, 0.875, 0.2153], ["Si", 0.375, 0.625, 0.2153], ["Si", 0.625, 0.375, 0.2153], ["Si", 0.875, 0.125, 0.2153], ["Si", 0.625, 0.875, 0.2153], ["Si", 0.875, 0.625, 0.2153], ["Si", 0.0, 0.25, 0.1722], ["Si", 0.25, 0.0, 0.1722], ["Si", 0.0, 0.75, 0.1722], ["Si", 0.25, 0.5, 0.1722], ["Si", 0.5, 0.25, 0.1722], ["Si", 0.75, 0.0, 0.1722], ["Si", 0.5, 0.75, 0.1722], ["Si", 0.75, 0.5, 0.1722], ["Si", 0.125, 0.125, 0.1292], ["Si", 0.375, 0.375, 0.1292], ["Si", 0.125, 0.625, 0.1292], ["Si", 0.375, 0.875, 0.1292], ["Si", 0.625, 0.125, 0.1292], ["Si", 0.875, 0.375, 0.1292], ["Si", 0.625, 0.625, 0.1292], ["Si", 0.875, 0.875, 0.1292], ["Si", 0.996, 0.0058, 0.0861], ["Si", 0.2473, 0.2518, 0.0867], ["Si", 0.9963, 0.5036, 0.0852], ["Si", 0.2475, 0.7501, 0.0865], ["Si", 0.5004, 0.0024, 0.0871], ["Si", 0.7492, 0.2514, 0.0842], ["Si", 0.5001, 0.502, 0.084], ["Si", 0.7501, 0.7469, 0.0862], ["Si", 0.1208, 0.3778, 0.0434], ["Si", 0.3758, 0.1262, 0.0447], ["Si", 0.1208, 0.875, 0.0453], ["Si", 0.3665, 0.6275, 0.0415], ["Si", 0.628, 0.3773, 0.0394], ["Si", 0.8769, 0.1326, 0.0395], ["Si", 0.6308, 0.8822, 0.046], ["Si", 0.868, 0.6212, 0.0399], ["Si", 0.0195, 0.245, 0.9959], ["Si", 0.2208, 0.0269, 0.0063], ["Si", 0.9796, 0.77, 0.0029], ["Si", 0.2664, 0.4732, 0.0002], ["Si", 0.4783, 0.2684, 0.0016], ["Si", 0.7768, 0.9782, 0.001], ["Si", 0.5022, 0.7584, 0.0064], ["Si", 0.7677, 0.479, 0.9922], ["O", 0.7348, 0.0282, 0.6156], ["O", 0.9697, 0.7118, 0.7944], ["O", 0.0369, 0.4215, 0.8819], ["Ti", 0.758, 0.5545, 0.7124], ["Ti", 0.8234, 0.0231, 0.8189], ["Ga", 0.647, 0.9716, 0.9129], ["Ti", 0.3491, 0.8979, 0.925], ["O", 0.3139, 0.7542, 0.4787], ["O", 0.9395, 0.811, 0.6395], ["O", 0.2121, 0.4527, 0.5493], ["Ti", 0.3426, 0.6229, 0.8655], ["Ga", 0.4246, 0.1709, 0.9114], ["O", 0.6235, 0.3628, 0.81], ["Ga", 0.2249, 0.4077, 0.757], ["O", 0.5027, 0.4576, 0.482], ["O", 0.347, 0.5073, 0.7233], ["O", 0.7069, 0.6244, 0.7727], ["Ti", 0.3094, 0.6534, 0.6931], ["Ga", 0.7037, 0.1226, 0.5658], ["O", 0.8825, 0.8652, 0.554], ["O", 0.5653, 0.2226, 0.6346], ["O", 0.9209, 0.4645, 0.573], ["O", 0.8776, 0.9393, 0.7696], ["O", 0.7797, 0.3082, 0.8844], ["O", 0.848, 0.7151, 0.7188], ["Ti", 0.7745, 0.7858, 0.7699], ["O", 0.268, 0.7583, 0.9092], ["O", 0.4482, 0.5463, 0.8244], ["O", 0.639, 0.8558, 0.7485], ["O", 0.518, 0.2107, 0.9566], ["O", 0.4385, 0.8984, 0.5509], ["O", 0.1618, 0.3286, 0.7123], ["Ti", 0.646, 0.1051, 0.6623], ["O", 0.8152, 0.2673, 0.4663], ["Ga", 0.0304, 0.8551, 0.7719], ["Ga", 0.5141, 0.0201, 0.5219], ["O", 0.1209, 0.1327, 0.9997], ["O", 0.4481, 0.4266, 0.569], ["O", 0.7395, 0.4632, 0.5115], ["O", 0.3045, 0.2131, 0.5702], ["O", 0.4443, 0.8381, 0.9671], ["O", 0.8366, 0.2857, 0.6299], ["Ti", 0.2071, 0.2929, 0.5299], ["Ti", 0.8038, 0.4454, 0.6162], ["O", 0.0484, 0.7094, 0.9619], ["Ga", 0.9112, 0.3612, 0.9176], ["O", 0.4623, 0.6167, 0.9071], ["O", 0.1835, 0.5163, 0.6278], ["O", 0.3988, 0.5984, 0.6473], ["Ti", 0.713, 0.5133, 0.8177], ["Ti", 0.4013, 0.7541, 0.5287], ["Ga", 0.1957, 0.3608, 0.6593], ["O", 0.3779, 0.3765, 0.9911], ["O", 0.1202, 0.1229, 0.4431], ["O", 0.7429, 0.1671, 0.7972], ["O", 0.6886, 0.6071, 0.8644], ["O", 0.7229, 0.5183, 0.9435], ["O", 0.6886, 0.0037, 0.5227], ["O", 0.4208, 0.9855, 0.7751], ["O", 0.7793, 0.4045, 0.7393], ["Ti", 0.3321, 0.5394, 0.5963], ["Ti", 0.8711, 0.3627, 0.5085], ["O", 0.153, 0.9196, 0.8035], ["O", 0.2743, 0.9986, 0.8668], ["Ti", 0.4218, 0.385, 0.8333], ["O", 0.7202, 0.0354, 0.9582], ["O", 0.3848, 0.7863, 0.716], ["O", 0.8746, 0.3818, 0.9758], ["Ti", 0.6154, 0.6405, 0.9265], ["O", 0.0545, 0.8719, 0.7156], ["Ti", 0.4723, 0.4309, 0.6904], ["O", 0.8472, 0.5378, 0.6637], ["Ti", 0.9947, 0.7482, 0.687], ["Ti", 0.6752, 0.2307, 0.8522], ["Ga", 0.7981, 0.7399, 0.872], ["O", 0.7739, 0.7801, 0.4741], ["O", 0.54, 0.1636, 0.5552], ["O", 0.0453, 0.8842, 0.8957], ["O", 0.129, 0.6232, 0.4475], ["O", 0.4539, 0.9946, 0.4704], ["O", 0.9785, 0.4579, 0.4776], ["Ti", 0.0242, 0.5703, 0.8269], ["Ti", 0.3222, 0.919, 0.817], ["O", 0.5299, 0.0036, 0.6841], ["O", 0.5065, 0.2508, 0.8664], ["O", 0.8699, 0.4867, 0.8201], ["O", 0.6868, 0.8027, 0.9119], ["O", 0.8243, 0.2269, 0.5511], ["O", 0.7214, 0.1636, 0.7091], ["Ti", 0.4906, 0.9096, 0.7301], ["O", 0.9425, 0.6643, 0.8798], ["O", 0.8785, 0.8728, 0.9871], ["O", 0.6225, 0.626, 0.4409], ["O", 0.0913, 0.3061, 0.6178], ["O", 0.3672, 0.3514, 0.6455], ["O", 0.1184, 0.4966, 0.7884], ["O", 0.532, 0.3178, 0.7259], ["O", 0.3047, 0.4435, 0.8725], ["Ti", 0.1806, 0.3697, 0.9109], ["O", 0.6056, 0.5351, 0.6905], ["O", 0.9432, 0.982, 0.4724], ["O", 0.9657, 0.0693, 0.8402], ["O", 0.7685, 0.8468, 0.8282], ["O", 0.3071, 0.6784, 0.5694], ["O", 0.7073, 0.061, 0.866], ["O", 0.5422, 0.6602, 0.5324], ["Ga", 0.1051, 0.9921, 0.8583], ["O", 0.1468, 0.6615, 0.691], ["Ti", 0.5876, 0.5007, 0.5324], ["Ti", 0.4436, 0.2704, 0.5933], ["Ga", 0.0805, 0.4571, 0.5857], ["O", 0.3309, 0.3264, 0.7921], ["O", 0.3726, 0.7746, 0.8316], ["Ti", 0.8248, 0.9092, 0.5046], ["O", 0.2689, 0.2291, 0.9092], ["O", 0.2036, 0.4847, 0.9527], ["O", 0.0378, 0.2667, 0.9432], ["O", 0.6322, 0.1263, 0.4403], ["O", 0.2676, 0.2787, 0.4767], ["O", 0.162, 0.6344, 0.8585], ["O", 0.9849, 0.0678, 0.605], ["O", 0.596, 0.6631, 0.9831], ["Ga", 0.8862, 0.933, 0.6062], ["Ti", 0.6839, 0.2751, 0.7505], ["O", 0.0442, 0.2687, 0.5368], ["Ti", 0.0888, 0.7305, 0.9063], ["Ti", 0.957, 0.2206, 0.5932], ["O", 0.2531, 0.9891, 0.9569], ["O", 0.4811, 0.0044, 0.904], ["O", 0.6644, 0.4711, 0.5901]]}, "definitions": "The barrier for holes is the channel's valence edge less the insulator's, and that for electrons is the insulator's conduction edge less the channel's. By our own rule, the glass's valence edge passes over one filled level for every 20 anions, which in oxides usually puts it 0.2 to 0.7 eV under the highest, and with nitrogen can put it further. Its conduction edge passes over up to as many empty levels that are spread over fewer than ten atoms.", "run_times": ["r²SCAN and HSE06 on the channel's crystal in our DFT code (8 atoms): 26 s on 16 vCPUs (Intel Xeon).", "melt, quench and vibrations of the glass with PET-MAD, 6 runs (114 atoms): 1,503 to 3,183 s each on 4 vCPUs (AMD EPYC, Intel Xeon).", "r²SCAN relaxation of the glass in our DFT code, 6 runs (114 atoms): 190 to 636 s each on 16 vCPUs (AMD EPYC).", "levels of the glass in our DFT code, once with HSE06 and twice with dielectric-dependent PBE0, 6 runs (114 atoms): 344 to 808 s each on 16 vCPUs (AMD EPYC).", "melt and quench of the insulator on the channel with PET-MAD, 10 runs (218 atoms): 1,131 to 3,279 s each on 16 vCPUs (AMD EPYC).", "r²SCAN relaxation of the stack in our DFT code, 10 runs (218 atoms): 140 to 341 s each on 16 vCPUs (AMD EPYC, Intel Xeon)."]}